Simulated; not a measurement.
{"material": "amorphous Ti₀.₆Zr₀.₄O₂ on GaN", "family": "amorphous insulators on GaN and silicon carbide", "design": {"channel": "GaN", "host": "Ti", "guest": "Zr", "share": 0.4, "nitrogen": 0}, "what": "one periodic stack of amorphous Ti₀.₆Zr₀.₄O₂ and GaN(0001), with two interfaces", "formula": "Ga120Ti21Zr14H18N120O79", "method": "Quenched from the melt with the learned potential PET-MAD, and partly relaxed in r²SCAN with the channel's inner planes held. The barriers use this stack's line-up, HSE06 edges for the channel, and dielectric-dependent PBE0 edges for the vibrating glass. The channel is two mirrored halves, whose backs are capped with hydrogen and face each other across a gap.", "check_against_measurements": {"summary": "Barriers for holes were compared with 18 photoemission values from three groups, mostly of simple oxides on GaN. A change of insulator within one group's values was 0.63 eV off, against 1.03 eV for predicting no change, but among the metal oxides alone it was hardly better than predicting no change. Barriers for electrons failed the same check (1.6 eV off, no better than no change), and oxynitrides, the interface's own dipole and the other properties are unchecked.", "properties": {"barrier for holes": {"bar": "missed, with an error in a change of 0.63 eV, where 0.5 was allowed and predicting no change gives 1.03", "least_change_taken_as_resolved": "0.65 eV"}}, "failed": {"barrier for electrons": "an error in a change of 1.63 eV, against a bar of 0.50 and 1.60 for predicting no change"}}, "known_limit": "Against 12 measured cases on GaN and SiC, ten of this method's conduction edges were within about 0.8 eV, as often high as low. MgO's was about 3 eV too low, and that of an oxide of Al and Ti 1.5 eV too high. So a change in the barrier for electrons between insulators was no better than predicting none.", "caveats": ["By our own rule, a cell is partly crystallised if its cations' strongest Bragg peak is over half a perfect crystal's. Glassy ones have 0.15 to 0.4 of it, and some lie between.", "The hybrid's gaps of these glasses can miss those of real films by about 2 eV either way. Silica's is 9.9 eV against a measured 8.9 (Afanas'ev and Stesmans, 2000), and MgO's barriers on GaN are 2.3 eV for holes and 0.1 for electrons, against a measured 1.2 and 2.8 (Supardan and colleagues, 2019)."], "against_photoemission": "This very pair wasn't compared. In the check's TiO₂ on GaN, the insulator's conduction edge over the channel's valence edge is 0.53 eV above one group's measured value, and the barrier for holes is 0.34 eV above one group's measured value. This design may miss by another amount.", "quench_ps": 13.8, "partly_crystallised": false, "strongest_bragg_peak_of_the_cations": 0.236, "barriers_ev": {"electrons": 1.055, "holes": 0.759}, "r2scan_gap_at_one_k_point_ev": 2.194, "largest_force_left_ev_angstrom": 0.182, "structure_from_learned_potential": {"lattice_angstrom": [[9.567, 5.524, 0.0], [-9.567, 5.524, 0.0], [0.0, 0.0, 44.509]], "sites_fractional": [["Ga", 0.0036, 0.5032, 0.6302], ["Ga", 0.1698, 0.834, 0.631], ["Ga", 0.0025, 0.0071, 0.6266], ["Ga", 0.1701, 0.3353, 0.6317], ["Ga", 0.3354, 0.6708, 0.6293], ["Ga", 0.3276, 0.1647, 0.6318], ["Ga", 0.5079, 0.5035, 0.6331], ["Ga", 0.665, 0.8362, 0.6286], ["Ga", 0.5029, 0.0039, 0.6304], ["Ga", 0.6704, 0.3386, 0.6313], ["Ga", 0.8368, 0.6764, 0.6278], ["Ga", 0.8337, 0.1677, 0.6305], ["N", 0.1684, 0.6685, 0.6151], ["N", 0.3352, 0.0019, 0.6166], ["N", 0.1698, 0.1715, 0.6145], ["N", 0.3396, 0.5032, 0.6178], ["N", 0.5014, 0.8386, 0.6149], ["N", 0.4989, 0.3319, 0.6179], ["N", 0.6661, 0.6696, 0.6151], ["N", 0.8316, 0.0026, 0.6145], ["N", 0.6681, 0.1719, 0.616], ["N", 0.8356, 0.5056, 0.6166], ["N", 0.0067, 0.8396, 0.6152], ["N", 0.0021, 0.335, 0.6169], ["Ga", 0.1669, 0.6672, 0.5718], ["Ga", 0.3336, 0.0004, 0.5726], ["Ga", 0.168, 0.168, 0.5715], ["Ga", 0.3346, 0.5, 0.5731], ["Ga", 0.5, 0.8343, 0.5716], ["Ga", 0.4995, 0.3328, 0.5732], ["Ga", 0.6657, 0.6665, 0.5717], ["Ga", 0.8326, 0.0005, 0.5713], ["Ga", 0.6666, 0.1673, 0.5723], ["Ga", 0.8336, 0.5001, 0.5722], ["Ga", 0.0018, 0.8342, 0.5715], ["Ga", 0.0006, 0.3332, 0.5727], ["N", 0.0, 0.5, 0.5576], ["N", 0.1667, 0.8333, 0.5576], ["N", 0.0, 0.0, 0.5576], ["N", 0.1667, 0.3333, 0.5576], ["N", 0.3333, 0.6667, 0.5576], ["N", 0.3333, 0.1667, 0.5576], ["N", 0.5, 0.5, 0.5576], ["N", 0.6667, 0.8333, 0.5576], ["N", 0.5, 0.0, 0.5576], ["N", 0.6667, 0.3333, 0.5576], ["N", 0.8333, 0.6667, 0.5576], ["N", 0.8333, 0.1667, 0.5576], ["Ga", 0.0, 0.5, 0.5137], ["Ga", 0.1667, 0.8333, 0.5137], ["Ga", 0.0, 0.0, 0.5137], ["Ga", 0.1667, 0.3333, 0.5137], ["Ga", 0.3333, 0.6667, 0.5137], ["Ga", 0.3333, 0.1667, 0.5137], ["Ga", 0.5, 0.5, 0.5137], ["Ga", 0.6667, 0.8333, 0.5137], ["Ga", 0.5, 0.0, 0.5137], ["Ga", 0.6667, 0.3333, 0.5137], ["Ga", 0.8333, 0.6667, 0.5137], ["Ga", 0.8333, 0.1667, 0.5137], ["N", 0.1667, 0.6667, 0.4993], ["N", 0.3333, 1.0, 0.4993], ["N", 0.1667, 0.1667, 0.4993], ["N", 0.3333, 0.5, 0.4993], ["N", 0.5, 0.8333, 0.4993], ["N", 0.5, 0.3333, 0.4993], ["N", 0.6667, 0.6667, 0.4993], ["N", 0.8333, 1.0, 0.4993], ["N", 0.6667, 0.1667, 0.4993], ["N", 0.8333, 0.5, 0.4993], ["N", 0.0, 0.8333, 0.4993], ["N", 1.0, 0.3333, 0.4993], ["Ga", 0.1667, 0.6667, 0.4553], ["Ga", 0.3333, 1.0, 0.4553], ["Ga", 0.1667, 0.1667, 0.4553], ["Ga", 0.3333, 0.5, 0.4553], ["Ga", 0.5, 0.8333, 0.4553], ["Ga", 0.5, 0.3333, 0.4553], ["Ga", 0.6667, 0.6667, 0.4553], ["Ga", 0.8333, 1.0, 0.4553], ["Ga", 0.6667, 0.1667, 0.4553], ["Ga", 0.8333, 0.5, 0.4553], ["Ga", 0.0, 0.8333, 0.4553], ["Ga", 1.0, 0.3333, 0.4553], ["N", 0.0, 0.5, 0.4409], ["N", 0.1667, 0.8333, 0.4409], ["N", 0.0, 0.0, 0.4409], ["N", 0.1667, 0.3333, 0.4409], ["N", 0.3333, 0.6667, 0.4409], ["N", 0.3333, 0.1667, 0.4409], ["N", 0.5, 0.5, 0.4409], ["N", 0.6667, 0.8333, 0.4409], ["N", 0.5, 0.0, 0.4409], ["N", 0.6667, 0.3333, 0.4409], ["N", 0.8333, 0.6667, 0.4409], ["N", 0.8333, 0.1667, 0.4409], ["Ga", 0.0, 0.5, 0.397], ["Ga", 0.1667, 0.8333, 0.397], ["Ga", 0.0, 0.0, 0.397], ["Ga", 0.1667, 0.3333, 0.397], ["Ga", 0.3333, 0.6667, 0.397], ["Ga", 0.3333, 0.1667, 0.397], ["Ga", 0.5, 0.5, 0.397], ["Ga", 0.6667, 0.8333, 0.397], ["Ga", 0.5, 0.0, 0.397], ["Ga", 0.6667, 0.3333, 0.397], ["Ga", 0.8333, 0.6667, 0.397], ["Ga", 0.8333, 0.1667, 0.397], ["N", 0.1667, 0.6667, 0.3826], ["N", 0.3333, 1.0, 0.3826], ["N", 0.1667, 0.1667, 0.3826], ["N", 0.3333, 0.5, 0.3826], ["N", 0.5, 0.8333, 0.3826], ["N", 0.5, 0.3333, 0.3826], ["N", 0.6667, 0.6667, 0.3826], ["N", 0.8333, 1.0, 0.3826], ["N", 0.6667, 0.1667, 0.3826], ["N", 0.8333, 0.5, 0.3826], ["N", 0.0, 0.8333, 0.3826], ["N", 1.0, 0.3333, 0.3826], ["H", 0.3333, 1.0, 0.3597], ["H", 0.1667, 0.1667, 0.3597], ["H", 0.3333, 0.5, 0.3597], ["H", 0.5, 0.8333, 0.3597], ["H", 0.6667, 0.6667, 0.3597], ["H", 0.6667, 0.1667, 0.3597], ["H", 0.8333, 0.5, 0.3597], ["H", 0.0, 0.8333, 0.3597], ["H", 1.0, 0.3333, 0.3597], ["Ga", 0.9915, 0.4902, 0.9982], ["Ga", 0.1627, 0.8293, 0.0071], ["Ga", 0.9933, 0.9979, 0.0011], ["Ga", 0.1618, 0.3263, 0.9988], ["Ga", 0.3322, 0.6626, 0.0002], ["Ga", 0.3313, 0.1653, 1.0], ["Ga", 0.4924, 0.4951, 0.9987], ["Ga", 0.662, 0.8336, 0.0046], ["Ga", 0.4991, 0.9953, 0.9986], ["Ga", 0.6642, 0.326, 0.998], ["Ga", 0.8233, 0.6631, 0.9981], ["Ga", 0.8335, 0.1607, 0.9984], ["N", 0.1605, 0.6597, 0.0129], ["N", 0.3316, 0.9975, 0.0137], ["N", 0.1643, 0.1611, 0.0146], ["N", 0.3261, 0.4942, 0.0142], ["N", 0.4918, 0.8304, 0.0161], ["N", 0.5002, 0.3307, 0.0135], ["N", 0.658, 0.6607, 0.0146], ["N", 0.8311, 0.9994, 0.0169], ["N", 0.6652, 0.1607, 0.0136], ["N", 0.8279, 0.4983, 0.0126], ["N", 0.9944, 0.8284, 0.0138], ["N", 0.9986, 0.3297, 0.0141], ["Ga", 0.1658, 0.6635, 0.0585], ["Ga", 0.3355, 0.0017, 0.0587], ["Ga", 0.1667, 0.1666, 0.0582], ["Ga", 0.3324, 0.4986, 0.058], ["Ga", 0.4987, 0.8334, 0.059], ["Ga", 0.5011, 0.3338, 0.0577], ["Ga", 0.6652, 0.6648, 0.0583], ["Ga", 0.8335, 0.0014, 0.0594], ["Ga", 0.6673, 0.1661, 0.0575], ["Ga", 0.8323, 0.4996, 0.0572], ["Ga", 0.9973, 0.8327, 0.0588], ["Ga", 1.0, 0.3324, 0.0577], ["N", 0.0, 0.5, 0.0727], ["N", 0.1667, 0.8333, 0.0727], ["N", 0.0, 0.0, 0.0727], ["N", 0.1667, 0.3333, 0.0727], ["N", 0.3333, 0.6667, 0.0727], ["N", 0.3333, 0.1667, 0.0727], ["N", 0.5, 0.5, 0.0727], ["N", 0.6667, 0.8333, 0.0727], ["N", 0.5, 0.0, 0.0727], ["N", 0.6667, 0.3333, 0.0727], ["N", 0.8333, 0.6667, 0.0727], ["N", 0.8333, 0.1667, 0.0727], ["Ga", 0.0, 0.5, 0.1167], ["Ga", 0.1667, 0.8333, 0.1167], ["Ga", 0.0, 0.0, 0.1167], ["Ga", 0.1667, 0.3333, 0.1167], ["Ga", 0.3333, 0.6667, 0.1167], ["Ga", 0.3333, 0.1667, 0.1167], ["Ga", 0.5, 0.5, 0.1167], ["Ga", 0.6667, 0.8333, 0.1167], ["Ga", 0.5, 0.0, 0.1167], ["Ga", 0.6667, 0.3333, 0.1167], ["Ga", 0.8333, 0.6667, 0.1167], ["Ga", 0.8333, 0.1667, 0.1167], ["N", 0.1667, 0.6667, 0.1311], ["N", 0.3333, 1.0, 0.1311], ["N", 0.1667, 0.1667, 0.1311], ["N", 0.3333, 0.5, 0.1311], ["N", 0.5, 0.8333, 0.1311], ["N", 0.5, 0.3333, 0.1311], ["N", 0.6667, 0.6667, 0.1311], ["N", 0.8333, 1.0, 0.1311], ["N", 0.6667, 0.1667, 0.1311], ["N", 0.8333, 0.5, 0.1311], ["N", 0.0, 0.8333, 0.1311], ["N", 1.0, 0.3333, 0.1311], ["Ga", 0.1667, 0.6667, 0.1751], ["Ga", 0.3333, 1.0, 0.1751], ["Ga", 0.1667, 0.1667, 0.1751], ["Ga", 0.3333, 0.5, 0.1751], ["Ga", 0.5, 0.8333, 0.1751], ["Ga", 0.5, 0.3333, 0.1751], ["Ga", 0.6667, 0.6667, 0.1751], ["Ga", 0.8333, 1.0, 0.1751], ["Ga", 0.6667, 0.1667, 0.1751], ["Ga", 0.8333, 0.5, 0.1751], ["Ga", 0.0, 0.8333, 0.1751], ["Ga", 1.0, 0.3333, 0.1751], ["N", 0.0, 0.5, 0.1894], ["N", 0.1667, 0.8333, 0.1894], ["N", 0.0, 0.0, 0.1894], ["N", 0.1667, 0.3333, 0.1894], ["N", 0.3333, 0.6667, 0.1894], ["N", 0.3333, 0.1667, 0.1894], ["N", 0.5, 0.5, 0.1894], ["N", 0.6667, 0.8333, 0.1894], ["N", 0.5, 0.0, 0.1894], ["N", 0.6667, 0.3333, 0.1894], ["N", 0.8333, 0.6667, 0.1894], ["N", 0.8333, 0.1667, 0.1894], ["Ga", 0.0, 0.5, 0.2334], ["Ga", 0.1667, 0.8333, 0.2334], ["Ga", 0.0, 0.0, 0.2334], ["Ga", 0.1667, 0.3333, 0.2334], ["Ga", 0.3333, 0.6667, 0.2334], ["Ga", 0.3333, 0.1667, 0.2334], ["Ga", 0.5, 0.5, 0.2334], ["Ga", 0.6667, 0.8333, 0.2334], ["Ga", 0.5, 0.0, 0.2334], ["Ga", 0.6667, 0.3333, 0.2334], ["Ga", 0.8333, 0.6667, 0.2334], ["Ga", 0.8333, 0.1667, 0.2334], ["N", 0.1667, 0.6667, 0.2478], ["N", 0.3333, 1.0, 0.2478], ["N", 0.1667, 0.1667, 0.2478], ["N", 0.3333, 0.5, 0.2478], ["N", 0.5, 0.8333, 0.2478], ["N", 0.5, 0.3333, 0.2478], ["N", 0.6667, 0.6667, 0.2478], ["N", 0.8333, 1.0, 0.2478], ["N", 0.6667, 0.1667, 0.2478], ["N", 0.8333, 0.5, 0.2478], ["N", 0.0, 0.8333, 0.2478], ["N", 1.0, 0.3333, 0.2478], ["H", 0.3333, 1.0, 0.2707], ["H", 0.1667, 0.1667, 0.2707], ["H", 0.3333, 0.5, 0.2707], ["H", 0.5, 0.8333, 0.2707], ["H", 0.6667, 0.6667, 0.2707], ["H", 0.6667, 0.1667, 0.2707], ["H", 0.8333, 0.5, 0.2707], ["H", 0.0, 0.8333, 0.2707], ["H", 1.0, 0.3333, 0.2707], ["O", 0.1587, 0.6011, 0.7318], ["O", 0.3101, 0.638, 0.8348], ["Ti", 0.0886, 0.662, 0.6983], ["O", 0.6161, 0.7794, 0.9164], ["Zr", 0.003, 0.1448, 0.9277], ["O", 0.9842, 0.128, 0.8308], ["O", 0.7608, 0.2181, 0.7316], ["Ti", 0.7861, 0.8314, 0.9404], ["O", 0.5706, 0.5067, 0.6723], ["O", 0.1894, 0.2357, 0.9027], ["Zr", 0.4898, 0.1435, 0.9263], ["O", 0.1507, 0.8534, 0.7282], ["O", 0.1602, 0.285, 0.958], ["O", 0.3582, 0.7102, 0.6694], ["Zr", 0.9284, 0.5408, 0.8714], ["O", 0.7198, 0.38, 0.7941], ["O", 0.5092, 0.1529, 0.7184], ["O", 0.6996, 0.351, 0.6741], ["O", 0.4099, 0.5495, 0.8796], ["Ti", 0.3981, 0.6391, 0.7986], ["Ti", 0.6783, 0.1857, 0.6924], ["O", 0.9871, 0.4126, 0.781], ["O", 0.4061, 0.7984, 0.8998], ["O", 0.9136, 0.9331, 0.9092], ["Zr", 0.4451, 0.9566, 0.8173], ["O", 0.2502, 0.1289, 0.7314], ["Ti", 0.1203, 0.4364, 0.7529], ["O", 0.8259, 0.4255, 0.9055], ["O", 0.5565, 0.9567, 0.8531], ["Zr", 0.1226, 0.1646, 0.7012], ["O", 0.6746, 0.3963, 0.8567], ["O", 0.4447, 0.4631, 0.9586], ["O", 0.8009, 0.2109, 0.8391], ["O", 0.6975, 0.676, 0.8749], ["Ti", 0.2461, 0.7978, 0.7569], ["O", 0.6638, 0.2846, 0.9571], ["Ti", 0.4901, 0.8209, 0.9384], ["O", 0.3209, 0.0029, 0.906], ["O", 0.5113, 0.016, 0.6732], ["Zr", 0.9109, 0.8381, 0.8673], ["O", 0.9198, 0.6262, 0.7139], ["O", 0.7419, 0.7144, 0.7204], ["O", 0.5475, 0.639, 0.7745], ["Ti", 0.9617, 0.2873, 0.8191], ["O", 0.8001, 0.6948, 0.9582], ["Ti", 0.6893, 0.6862, 0.8057], ["O", 0.1786, 0.8282, 0.6727], ["Zr", 0.9148, 0.5552, 0.8002], ["O", 0.0679, 0.7062, 0.7746], ["Zr", 0.188, 0.1943, 0.8507], ["O", 0.0921, 0.2851, 0.7316], ["Ti", 0.7389, 0.0672, 0.7579], ["O", 0.4519, 0.2521, 0.7791], ["O", 0.0438, 0.96, 0.775], ["O", 0.9563, 0.9525, 0.7192], ["Zr", 0.3195, 0.0107, 0.7023], ["O", 0.8618, 0.1764, 0.9573], ["O", 0.9513, 0.9879, 0.9613], ["Ti", 0.8291, 0.3158, 0.9354], ["O", 0.2797, 0.1235, 0.6722], ["O", 0.4017, 0.3135, 0.8483], ["Ti", 0.2386, 0.5249, 0.8659], ["O", 0.3441, 0.173, 0.9581], ["O", 0.48, 0.3255, 0.9105], ["O", 0.1363, 0.594, 0.8846], ["O", 0.208, 0.1752, 0.8045], ["O", 0.1781, 0.3113, 0.6716], ["Ti", 0.4833, 0.82, 0.6961], ["Ti", 0.5636, 0.3248, 0.8224], ["O", 0.8402, 0.7169, 0.6687], ["O", 0.6526, 0.4357, 0.7299], ["O", 0.802, 0.1636, 0.6713], ["O", 0.7636, 0.9538, 0.8713], ["O", 0.6388, 0.1324, 0.9043], ["O", 0.606, 0.0738, 0.7785], ["O", 0.5938, 0.5202, 0.8222], ["Ti", 0.8321, 0.8628, 0.6867], ["O", 0.6652, 0.8457, 0.6709], ["Ti", 0.9311, 0.0061, 0.7974], ["O", 0.7599, 0.9001, 0.7728], ["Ti", 0.6263, 0.7583, 0.7421], ["O", 0.6578, 0.9348, 0.7253], ["O", 0.3579, 0.6836, 0.9593], ["Ti", 0.3321, 0.3126, 0.9369], ["O", 0.5639, 0.739, 0.8249], ["O", 0.0166, 0.7444, 0.8883], ["O", 0.2622, 0.4837, 0.7794], ["O", 0.0275, 0.5312, 0.6709], ["Ti", 0.7418, 0.1047, 0.8735], ["Ti", 0.7115, 0.5292, 0.6958], ["O", 0.8129, 0.663, 0.7785], ["O", 0.8978, 0.6525, 0.8373], ["Zr", 0.2334, 0.8274, 0.8836], ["Zr", 0.5623, 0.7811, 0.8712], ["O", 0.4718, 0.6792, 0.7197], ["O", 0.3065, 0.9663, 0.7786], ["O", 0.899, 0.1554, 0.7829], ["O", 0.9014, 0.2153, 0.9011], ["O", 0.3835, 0.7815, 0.7825], ["O", 0.6627, 0.8691, 0.9645], ["O", 0.8462, 0.8534, 0.8236], ["O", 0.2703, 0.8621, 0.8414], ["O", 0.4816, 0.9799, 0.9567], ["Zr", 0.6126, 0.2705, 0.7552], ["Zr", 0.5509, 0.4676, 0.875], ["O", 0.9776, 0.0191, 0.6674], ["O", 0.9582, 0.4551, 0.9581], ["O", 0.979, 0.468, 0.8341], ["O", 0.1358, 0.3581, 0.8474], ["Zr", 0.9482, 0.7883, 0.7458], ["Ti", 0.2603, 0.1093, 0.774], ["O", 0.4888, 0.1424, 0.8287], ["O", 0.3733, 0.8627, 0.7218], ["O", 0.1039, 0.9956, 0.8596]]}, "structure_after_r2scan": {"lattice_angstrom": [[9.567, 5.524, 0.0], [-9.567, 5.524, 0.0], [0.0, 0.0, 44.509]], "sites_fractional": [["Ga", 0.0055, 0.5029, 0.6302], ["Ga", 0.1716, 0.8332, 0.6309], ["Ga", 0.0038, 0.0069, 0.6265], ["Ga", 0.1715, 0.335, 0.6318], ["Ga", 0.3379, 0.6709, 0.6303], ["Ga", 0.3286, 0.1638, 0.6319], ["Ga", 0.51, 0.5031, 0.6336], ["Ga", 0.6666, 0.8362, 0.629], ["Ga", 0.5044, 0.0042, 0.6308], ["Ga", 0.6721, 0.3381, 0.6316], ["Ga", 0.8385, 0.6759, 0.6279], ["Ga", 0.8352, 0.1677, 0.6306], ["N", 0.1711, 0.6682, 0.6153], ["N", 0.3365, 0.0017, 0.6167], ["N", 0.1713, 0.1713, 0.6146], ["N", 0.3415, 0.5032, 0.6181], ["N", 0.5031, 0.8389, 0.6154], ["N", 0.5007, 0.3317, 0.6183], ["N", 0.6679, 0.6696, 0.6154], ["N", 0.8327, 0.0023, 0.6146], ["N", 0.6696, 0.1719, 0.6161], ["N", 0.8372, 0.5053, 0.6167], ["N", 0.0085, 0.8395, 0.6153], ["N", 0.0035, 0.3347, 0.6169], ["Ga", 0.1675, 0.6672, 0.572], ["Ga", 0.3338, 0.0004, 0.5727], ["Ga", 0.1682, 0.1681, 0.5716], ["Ga", 0.3349, 0.5003, 0.5733], ["Ga", 0.5003, 0.8344, 0.5719], ["Ga", 0.4998, 0.333, 0.5734], ["Ga", 0.6657, 0.6666, 0.5719], ["Ga", 0.8325, 0.0004, 0.5714], ["Ga", 0.6667, 0.1673, 0.5724], ["Ga", 0.8337, 0.5001, 0.5723], ["Ga", 0.0019, 0.8342, 0.5716], ["Ga", 0.0007, 0.3332, 0.5727], ["N", 0.0, 0.5, 0.5576], ["N", 0.1667, 0.8333, 0.5576], ["N", 0.0, 0.0, 0.5576], ["N", 0.1667, 0.3333, 0.5576], ["N", 0.3333, 0.6667, 0.5576], ["N", 0.3333, 0.1667, 0.5576], ["N", 0.5, 0.5, 0.5576], ["N", 0.6667, 0.8333, 0.5576], ["N", 0.5, 0.0, 0.5576], ["N", 0.6667, 0.3333, 0.5576], ["N", 0.8333, 0.6667, 0.5576], ["N", 0.8333, 0.1667, 0.5576], ["Ga", 0.0, 0.5, 0.5137], ["Ga", 0.1667, 0.8333, 0.5137], ["Ga", 0.0, 0.0, 0.5137], ["Ga", 0.1667, 0.3333, 0.5137], ["Ga", 0.3333, 0.6667, 0.5137], ["Ga", 0.3333, 0.1667, 0.5137], ["Ga", 0.5, 0.5, 0.5137], ["Ga", 0.6667, 0.8333, 0.5137], ["Ga", 0.5, 0.0, 0.5137], ["Ga", 0.6667, 0.3333, 0.5137], ["Ga", 0.8333, 0.6667, 0.5137], ["Ga", 0.8333, 0.1667, 0.5137], ["N", 0.1667, 0.6667, 0.4993], ["N", 0.3333, 1.0, 0.4993], ["N", 0.1667, 0.1667, 0.4993], ["N", 0.3333, 0.5, 0.4993], ["N", 0.5, 0.8333, 0.4993], ["N", 0.5, 0.3333, 0.4993], ["N", 0.6667, 0.6667, 0.4993], ["N", 0.8333, 1.0, 0.4993], ["N", 0.6667, 0.1667, 0.4993], ["N", 0.8333, 0.5, 0.4993], ["N", 0.0, 0.8333, 0.4993], ["N", 1.0, 0.3333, 0.4993], ["Ga", 0.1667, 0.6667, 0.4553], ["Ga", 0.3333, 1.0, 0.4553], ["Ga", 0.1667, 0.1667, 0.4553], ["Ga", 0.3333, 0.5, 0.4553], ["Ga", 0.5, 0.8333, 0.4553], ["Ga", 0.5, 0.3333, 0.4553], ["Ga", 0.6667, 0.6667, 0.4553], ["Ga", 0.8333, 1.0, 0.4553], ["Ga", 0.6667, 0.1667, 0.4553], ["Ga", 0.8333, 0.5, 0.4553], ["Ga", 0.0, 0.8333, 0.4553], ["Ga", 1.0, 0.3333, 0.4553], ["N", 0.0, 0.5, 0.4409], ["N", 0.1667, 0.8333, 0.4409], ["N", 0.0, 0.0, 0.4409], ["N", 0.1667, 0.3333, 0.4409], ["N", 0.3333, 0.6667, 0.4409], ["N", 0.3333, 0.1667, 0.4409], ["N", 0.5, 0.5, 0.4409], ["N", 0.6667, 0.8333, 0.4409], ["N", 0.5, 0.0, 0.4409], ["N", 0.6667, 0.3333, 0.4409], ["N", 0.8333, 0.6667, 0.4409], ["N", 0.8333, 0.1667, 0.4409], ["Ga", 0.0, 0.5, 0.397], ["Ga", 0.1667, 0.8333, 0.397], ["Ga", 0.0, 0.0, 0.397], ["Ga", 0.1667, 0.3333, 0.397], ["Ga", 0.3333, 0.6667, 0.397], ["Ga", 0.3333, 0.1667, 0.397], ["Ga", 0.5, 0.5, 0.397], ["Ga", 0.6667, 0.8333, 0.397], ["Ga", 0.5, 0.0, 0.397], ["Ga", 0.6667, 0.3333, 0.397], ["Ga", 0.8333, 0.6667, 0.397], ["Ga", 0.8333, 0.1667, 0.397], ["N", 0.1667, 0.6667, 0.3826], ["N", 0.3333, 1.0, 0.3826], ["N", 0.1667, 0.1667, 0.3826], ["N", 0.3333, 0.5, 0.3826], ["N", 0.5, 0.8333, 0.3826], ["N", 0.5, 0.3333, 0.3826], ["N", 0.6667, 0.6667, 0.3826], ["N", 0.8333, 1.0, 0.3826], ["N", 0.6667, 0.1667, 0.3826], ["N", 0.8333, 0.5, 0.3826], ["N", 0.0, 0.8333, 0.3826], ["N", 1.0, 0.3333, 0.3826], ["H", 0.3333, 1.0, 0.3597], ["H", 0.1667, 0.1667, 0.3597], ["H", 0.3333, 0.5, 0.3597], ["H", 0.5, 0.8333, 0.3597], ["H", 0.6667, 0.6667, 0.3597], ["H", 0.6667, 0.1667, 0.3597], ["H", 0.8333, 0.5, 0.3597], ["H", 0.0, 0.8333, 0.3597], ["H", 1.0, 0.3333, 0.3597], ["Ga", 0.9924, 0.4911, 0.9982], ["Ga", 0.1639, 0.8306, 0.0066], ["Ga", 0.9942, 0.9991, 0.0016], ["Ga", 0.1635, 0.3282, 0.999], ["Ga", 0.3335, 0.6639, 0.9996], ["Ga", 0.3322, 0.1667, 0.9998], ["Ga", 0.4941, 0.4965, 0.9989], ["Ga", 0.6625, 0.8349, 0.0045], ["Ga", 0.5002, 0.9959, 0.9982], ["Ga", 0.6649, 0.3269, 0.9977], ["Ga", 0.8241, 0.6645, 0.998], ["Ga", 0.8341, 0.162, 0.9987], ["N", 0.1618, 0.661, 0.0128], ["N", 0.3329, 0.9989, 0.0135], ["N", 0.1656, 0.1628, 0.0147], ["N", 0.3279, 0.4959, 0.0142], ["N", 0.4925, 0.8313, 0.0159], ["N", 0.5012, 0.3318, 0.0135], ["N", 0.6594, 0.6627, 0.0146], ["N", 0.8314, 0.0003, 0.017], ["N", 0.6657, 0.1619, 0.0135], ["N", 0.8284, 0.4992, 0.0125], ["N", 0.9953, 0.8291, 0.0139], ["N", 0.9997, 0.3308, 0.0143], ["Ga", 0.166, 0.6635, 0.0583], ["Ga", 0.3356, 0.002, 0.0585], ["Ga", 0.1669, 0.1669, 0.0582], ["Ga", 0.3326, 0.499, 0.0578], ["Ga", 0.4987, 0.8336, 0.0589], ["Ga", 0.5013, 0.3339, 0.0575], ["Ga", 0.6652, 0.6652, 0.0583], ["Ga", 0.8333, 0.0015, 0.0595], ["Ga", 0.6672, 0.1661, 0.0574], ["Ga", 0.8321, 0.4996, 0.0571], ["Ga", 0.9974, 0.8326, 0.0587], ["Ga", 0.0001, 0.3324, 0.0577], ["N", 0.0, 0.5, 0.0727], ["N", 0.1667, 0.8333, 0.0727], ["N", 0.0, 0.0, 0.0727], ["N", 0.1667, 0.3333, 0.0727], ["N", 0.3333, 0.6667, 0.0727], ["N", 0.3333, 0.1667, 0.0727], ["N", 0.5, 0.5, 0.0727], ["N", 0.6667, 0.8333, 0.0727], ["N", 0.5, 0.0, 0.0727], ["N", 0.6667, 0.3333, 0.0727], ["N", 0.8333, 0.6667, 0.0727], ["N", 0.8333, 0.1667, 0.0727], ["Ga", 0.0, 0.5, 0.1167], ["Ga", 0.1667, 0.8333, 0.1167], ["Ga", 0.0, 0.0, 0.1167], ["Ga", 0.1667, 0.3333, 0.1167], ["Ga", 0.3333, 0.6667, 0.1167], ["Ga", 0.3333, 0.1667, 0.1167], ["Ga", 0.5, 0.5, 0.1167], ["Ga", 0.6667, 0.8333, 0.1167], ["Ga", 0.5, 0.0, 0.1167], ["Ga", 0.6667, 0.3333, 0.1167], ["Ga", 0.8333, 0.6667, 0.1167], ["Ga", 0.8333, 0.1667, 0.1167], ["N", 0.1667, 0.6667, 0.1311], ["N", 0.3333, 1.0, 0.1311], ["N", 0.1667, 0.1667, 0.1311], ["N", 0.3333, 0.5, 0.1311], ["N", 0.5, 0.8333, 0.1311], ["N", 0.5, 0.3333, 0.1311], ["N", 0.6667, 0.6667, 0.1311], ["N", 0.8333, 1.0, 0.1311], ["N", 0.6667, 0.1667, 0.1311], ["N", 0.8333, 0.5, 0.1311], ["N", 0.0, 0.8333, 0.1311], ["N", 1.0, 0.3333, 0.1311], ["Ga", 0.1667, 0.6667, 0.1751], ["Ga", 0.3333, 1.0, 0.1751], ["Ga", 0.1667, 0.1667, 0.1751], ["Ga", 0.3333, 0.5, 0.1751], ["Ga", 0.5, 0.8333, 0.1751], ["Ga", 0.5, 0.3333, 0.1751], ["Ga", 0.6667, 0.6667, 0.1751], ["Ga", 0.8333, 1.0, 0.1751], ["Ga", 0.6667, 0.1667, 0.1751], ["Ga", 0.8333, 0.5, 0.1751], ["Ga", 0.0, 0.8333, 0.1751], ["Ga", 1.0, 0.3333, 0.1751], ["N", 0.0, 0.5, 0.1894], ["N", 0.1667, 0.8333, 0.1894], ["N", 0.0, 0.0, 0.1894], ["N", 0.1667, 0.3333, 0.1894], ["N", 0.3333, 0.6667, 0.1894], ["N", 0.3333, 0.1667, 0.1894], ["N", 0.5, 0.5, 0.1894], ["N", 0.6667, 0.8333, 0.1894], ["N", 0.5, 0.0, 0.1894], ["N", 0.6667, 0.3333, 0.1894], ["N", 0.8333, 0.6667, 0.1894], ["N", 0.8333, 0.1667, 0.1894], ["Ga", 0.0, 0.5, 0.2334], ["Ga", 0.1667, 0.8333, 0.2334], ["Ga", 0.0, 0.0, 0.2334], ["Ga", 0.1667, 0.3333, 0.2334], ["Ga", 0.3333, 0.6667, 0.2334], ["Ga", 0.3333, 0.1667, 0.2334], ["Ga", 0.5, 0.5, 0.2334], ["Ga", 0.6667, 0.8333, 0.2334], ["Ga", 0.5, 0.0, 0.2334], ["Ga", 0.6667, 0.3333, 0.2334], ["Ga", 0.8333, 0.6667, 0.2334], ["Ga", 0.8333, 0.1667, 0.2334], ["N", 0.1667, 0.6667, 0.2478], ["N", 0.3333, 1.0, 0.2478], ["N", 0.1667, 0.1667, 0.2478], ["N", 0.3333, 0.5, 0.2478], ["N", 0.5, 0.8333, 0.2478], ["N", 0.5, 0.3333, 0.2478], ["N", 0.6667, 0.6667, 0.2478], ["N", 0.8333, 1.0, 0.2478], ["N", 0.6667, 0.1667, 0.2478], ["N", 0.8333, 0.5, 0.2478], ["N", 0.0, 0.8333, 0.2478], ["N", 1.0, 0.3333, 0.2478], ["H", 0.3333, 1.0, 0.2707], ["H", 0.1667, 0.1667, 0.2707], ["H", 0.3333, 0.5, 0.2707], ["H", 0.5, 0.8333, 0.2707], ["H", 0.6667, 0.6667, 0.2707], ["H", 0.6667, 0.1667, 0.2707], ["H", 0.8333, 0.5, 0.2707], ["H", 0.0, 0.8333, 0.2707], ["H", 1.0, 0.3333, 0.2707], ["O", 0.1699, 0.5996, 0.732], ["O", 0.3479, 0.6664, 0.8372], ["Ti", 0.095, 0.6575, 0.6984], ["O", 0.6177, 0.7819, 0.9157], ["Zr", 0.0052, 0.1494, 0.9291], ["O", 0.9891, 0.1357, 0.8357], ["O", 0.7665, 0.2218, 0.7324], ["Ti", 0.7839, 0.834, 0.9411], ["O", 0.5766, 0.5078, 0.6728], ["O", 0.1901, 0.241, 0.9028], ["Zr", 0.4904, 0.1441, 0.9262], ["O", 0.1602, 0.8487, 0.7277], ["O", 0.166, 0.292, 0.9582], ["O", 0.3677, 0.7068, 0.6705], ["Zr", 0.9102, 0.5393, 0.8688], ["O", 0.7205, 0.3755, 0.7936], ["O", 0.5135, 0.1499, 0.7186], ["O", 0.7035, 0.3508, 0.6743], ["O", 0.4114, 0.5486, 0.8807], ["Ti", 0.4248, 0.6464, 0.799], ["Ti", 0.6835, 0.1867, 0.693], ["O", 0.0035, 0.417, 0.7811], ["O", 0.403, 0.797, 0.8992], ["O", 0.9147, 0.9427, 0.9105], ["Zr", 0.4476, 0.9528, 0.8176], ["O", 0.2578, 0.1248, 0.732], ["Ti", 0.1391, 0.4395, 0.7539], ["O", 0.8353, 0.4282, 0.9053], ["O", 0.5629, 0.9592, 0.8532], ["Zr", 0.1316, 0.1638, 0.7011], ["O", 0.6782, 0.3977, 0.8577], ["O", 0.4528, 0.4678, 0.9586], ["O", 0.8076, 0.2196, 0.8407], ["O", 0.704, 0.6767, 0.8728], ["Ti", 0.2578, 0.7958, 0.7567], ["O", 0.6652, 0.2869, 0.9568], ["Ti", 0.4872, 0.8205, 0.937], ["O", 0.3185, 0.9977, 0.9079], ["O", 0.5138, 0.0187, 0.6732], ["Zr", 0.9107, 0.8585, 0.8687], ["O", 0.9266, 0.6227, 0.7139], ["O", 0.7542, 0.7172, 0.7207], ["O", 0.5735, 0.6504, 0.7764], ["Ti", 0.9705, 0.2942, 0.8208], ["O", 0.7998, 0.6966, 0.9582], ["Ti", 0.7181, 0.6808, 0.8108], ["O", 0.1848, 0.8234, 0.6725], ["Zr", 0.9192, 0.5504, 0.797], ["O", 0.0781, 0.7063, 0.7739], ["Zr", 0.1911, 0.2002, 0.8537], ["O", 0.1062, 0.2851, 0.7331], ["Ti", 0.7536, 0.073, 0.7586], ["O", 0.4497, 0.2494, 0.7809], ["O", 0.0581, 0.9563, 0.7739], ["O", 0.9698, 0.9534, 0.7183], ["Zr", 0.3262, 0.0052, 0.7017], ["O", 0.8623, 0.1779, 0.9578], ["O", 0.9534, 0.9899, 0.962], ["Ti", 0.8318, 0.3187, 0.9353], ["O", 0.2832, 0.1217, 0.6726], ["O", 0.4009, 0.3017, 0.8486], ["Ti", 0.2472, 0.5415, 0.8656], ["O", 0.3466, 0.177, 0.958], ["O", 0.4787, 0.3246, 0.9101], ["O", 0.135, 0.6039, 0.8818], ["O", 0.1822, 0.1592, 0.8045], ["O", 0.1788, 0.3092, 0.6717], ["Ti", 0.4945, 0.815, 0.6975], ["Ti", 0.5668, 0.3221, 0.8222], ["O", 0.8469, 0.7166, 0.6687], ["O", 0.6552, 0.4308, 0.7304], ["O", 0.8047, 0.1635, 0.6714], ["O", 0.7665, 0.9517, 0.8707], ["O", 0.6387, 0.1333, 0.9038], ["O", 0.6163, 0.0724, 0.779], ["O", 0.5808, 0.5105, 0.8234], ["Ti", 0.8396, 0.8624, 0.6866], ["O", 0.6709, 0.8448, 0.6714], ["Ti", 0.9661, 0.0283, 0.7991], ["O", 0.7908, 0.9181, 0.7704], ["Ti", 0.6489, 0.7691, 0.7445], ["O", 0.668, 0.9407, 0.7261], ["O", 0.3577, 0.6835, 0.9589], ["Ti", 0.338, 0.3187, 0.9369], ["O", 0.5939, 0.7485, 0.8251], ["O", 0.0029, 0.7427, 0.8848], ["O", 0.283, 0.4925, 0.7806], ["O", 0.033, 0.5276, 0.6708], ["Ti", 0.7445, 0.1051, 0.8735], ["Ti", 0.716, 0.5279, 0.6965], ["O", 0.8197, 0.6627, 0.7775], ["O", 0.8692, 0.6372, 0.8322], ["Zr", 0.2224, 0.83, 0.8826], ["Zr", 0.5623, 0.7801, 0.8701], ["O", 0.4882, 0.6835, 0.7221], ["O", 0.3161, 0.9666, 0.7783], ["O", 0.9138, 0.1632, 0.7861], ["O", 0.9016, 0.2131, 0.9017], ["O", 0.3967, 0.7828, 0.7829], ["O", 0.6629, 0.8705, 0.9646], ["O", 0.8726, 0.8689, 0.8231], ["O", 0.272, 0.8681, 0.841], ["O", 0.483, 0.9804, 0.9564], ["Zr", 0.6088, 0.2631, 0.7557], ["Zr", 0.5487, 0.4672, 0.8739], ["O", 0.9811, 0.0197, 0.6672], ["O", 0.9615, 0.4575, 0.9582], ["O", 0.9807, 0.4764, 0.8333], ["O", 0.1519, 0.3782, 0.8454], ["Zr", 0.9586, 0.79, 0.7452], ["Ti", 0.2594, 0.1019, 0.7739], ["O", 0.5012, 0.1426, 0.8285], ["O", 0.3842, 0.8625, 0.7223], ["O", 0.1141, 0.0022, 0.8629]]}, "definitions": "The barrier for holes is the channel's valence edge less the insulator's, and that for electrons is the insulator's conduction edge less the channel's. By our own rule, the glass's valence edge passes over one filled level for every 20 anions, which in oxides usually puts it 0.2 to 0.7 eV under the highest, and with nitrogen can put it further. Its conduction edge passes over up to as many empty levels that are spread over fewer than ten atoms.", "run_times": ["r²SCAN and HSE06 on the channel's crystal (4 atoms): 11 s on 16 vCPUs (Intel Xeon).", "melt, quench and vibrations of the glass with PET-MAD, 6 runs (105 atoms): 2,243 to 2,755 s each on 4 vCPUs (AMD EPYC).", "r²SCAN relaxation of the glass in the DFT code, 6 runs (105 atoms): 144 to 437 s each on 16 vCPUs (AMD EPYC, Intel Xeon).", "levels of the glass in the DFT code, once with HSE06 and twice with dielectric-dependent PBE0, 6 runs (105 atoms): 324 to 544 s each on 16 vCPUs (AMD EPYC, Intel Xeon).", "melt and quench of the insulator on the channel with PET-MAD, 10 runs (282 atoms): 797 to 4,370 s each on 16 vCPUs (AMD EPYC, Intel Xeon).", "r²SCAN relaxation of the stack in the DFT code, 10 runs (372 atoms): 378 to 1,005 s each on 16 vCPUs (AMD EPYC, Intel Xeon)."]}